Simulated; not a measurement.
{"formula": "Ba4In3Si", "space_group": "Pmm2", "property": "plasma frequency and Fermi velocity", "method": {"name": "r²SCAN", "program": "The DFT code and BoltzTraP2 26.3.1", "known_error": "In our tests on 28 metals, its plasma frequencies missed the measured ones by 13% in the median and were mostly too high, most of all in the magnets Fe and FeSn, at 1.7 and 2.6 times the measured."}, "notes": ["These are the figures of the magnetic order that is given, and can change much with that order."], "caution": "Some of these results are doubtful; see the notes after them.", "values": {"plasma_frequency_eV": null, "rms_fermi_velocity_1e5_m_per_s": null, "resistivity_times_mean_free_path_1e-16_ohm_m2": null}, "structure": {"cell": {"a": 4.762, "b": 5.047, "c": 13.106}, "sites": [["Ba", "1a", 0, 0, 0], ["Ba", "1b", 0, 0.5, 0.4913], ["Ba", "1c", 0.5, 0, 0.2619], ["Ba", "1d", 0.5, 0.5, 0.7906], ["In", "1a", 0, 0, 0.7067], ["In", "1b", 0, 0.5, 0.1938], ["In", "1c", 0.5, 0, 0.5698], ["Si", "1d", 0.5, 0.5, 0.0688]], "relaxed_in": "r²SCAN", "starting_structure": "a calculated one from the Alexandria database"}, "ground_state": {"method": "r²SCAN", "program": "dft", "energy_above_hull_meV_per_atom": 39, "magnetic_order": "antiferromagnetic"}, "notes_on_the_results": {"notes": ["The sums over the Fermi surface are at 300 K, without spin–orbit coupling. The plasma frequency is Drude's, unscreened. All electrons are taken to have one mean free path λ, which isn't calculated. Correlations that make electrons heavier are left out. The figures below failed a check, so they are only a guide, and aren't given as values.", "The plasma frequency is 0.99 eV along a, 0.39 along b and 0.38 along c, with a root mean square of 0.66. The root-mean-square velocity is 1.85 × 10⁵ m/s. On their own k-mesh, these sums have 0.19 states per eV and atom at the Fermi level.", "The resistivity times λ is 144 × 10⁻¹⁶ Ω m² along a, 456 along b and 478 along c, with a harmonic mean of 268.", "These figures fail our check of the slopes at some points, where the interpolated ones are about 7% too shallow.", "The remaining notes are on the crystal's structure and ground state.", "Only some starts reach its moments, and DFT often gives such a metal moments that the real one lacks, so this one's may not be real.", "In its magnetic order, a distortion shifts atoms by up to 0.01 Å, which is averaged out in the structure that is given."]}, "run_times": {"this_property": ["r²SCAN single point with band energies, 34 runs (16 atoms, 144 k-points, spin-polarised): from 54 s (bands at 39 k-points) to 8.4 min (bands at 869 k-points) on 16 vCPUs, summing to 2.4 h.", "BoltzTraP2, band interpolation and Boltzmann transport, 5 runs (16 atoms): from 3 s (22 bands, 39 irreducible k-points) to 25 s (22 bands, 1,769 irreducible k-points) on 4 vCPUs (AMD EPYC), summing to 40 s.", "BoltzTraP2, band interpolation and Boltzmann transport, 2 runs (16 atoms, 22 bands): 70 s (4,954 irreducible k-points) and 10 min (13,916 irreducible k-points) on 32 vCPUs.", "Together these used 44 vCPU-hours."]}}